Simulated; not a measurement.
{"formula": "Na6Si3OS8", "space_group": "P2_1/c", "property": "relaxed structure and ground state", "method": {"name": "optB86b-vdW", "program": "VASP 6.6.1", "in_general": "The crystal is relaxed with density functional theory in VASP, a plane-wave PAW code, using optB86b-vdW, a nonlocal van der Waals functional, with spin. DFT starts from a learned potential's guess (PET-MAD or PET-OMat) where that lies near the starting structure, and from the starting structure too where the guess goes far. A few collinear magnetic orders are tried wherever a moment survives, and the relaxation keeps the starting symmetry unless such an order lowers it. All this is at 0 K, for perfectly ordered crystals, without zero-point energy, spin–orbit coupling or a Hubbard U. VASP gives the energies, forces and stresses, and our own optimiser moves the atoms and the cell, with the stress corrected for the finite cutoff."}, "values": {"volume_Å3_per_atom": 21.67, "density_g_per_cm3": 2.11, "formation_energy_eV_per_atom": -1.256, "band_gap_eV": 3.46, "least_direct_gap_eV": 3.53, "magnetic_order": "none"}, "structure": {"cell": {"a": 6.776, "b": 14.333, "c": 17.389, "beta": 112.54}, "sites": [["Na", "4e", 0.0106, 0.0752, 0.0901], ["Na", "4e", 0.0679, 0.6498, 0.8585], ["Na", "4e", 0.1053, 0.1882, 0.3286], ["Na", "4e", 0.276, 0.0619, 0.5293], ["Na", "4e", 0.3462, 0.5047, 0.2918], ["Na", "4e", 0.4572, 0.1703, 0.987], ["Si", "4e", 0.1954, 0.6433, 0.6512], ["Si", "4e", 0.3059, 0.6439, 0.1238], ["Si", "4e", 0.4831, 0.2332, 0.1742], ["O", "4e", 0.1878, 0.7437, 0.1289], ["S", "4e", 0.0846, 0.5392, 0.1222], ["S", "4e", 0.1, 0.1137, 0.8412], ["S", "4e", 0.2005, 0.2468, 0.069], ["S", "4e", 0.2451, 0.6779, 0.3406], ["S", "4e", 0.2899, 0.5585, 0.5731], ["S", "4e", 0.4052, 0.1413, 0.2598], ["S", "4e", 0.4192, 0.637, 0.028], ["S", "4e", 0.4454, 0.6261, 0.7767]], "relaxed_in": "optB86b-vdW", "starting_structure": "a measured one from the Crystallography Open Database", "before_relaxation": {"space_group": "P2_1/c", "cell": {"a": 6.801, "b": 14.341, "c": 17.514, "beta": 112.29}, "sites": [["Na", "4e", 0.0116, 0.0765, 0.0881], ["Na", "4e", 0.0699, 0.6512, 0.8616], ["Na", "4e", 0.1075, 0.186, 0.327], ["Na", "4e", 0.2742, 0.0625, 0.5278], ["Na", "4e", 0.3455, 0.5009, 0.2918], ["Na", "4e", 0.4573, 0.1704, 0.9873], ["Si", "4e", 0.1939, 0.6462, 0.6509], ["Si", "4e", 0.3045, 0.6436, 0.1243], ["Si", "4e", 0.4916, 0.2331, 0.1772], ["O", "4e", 0.186, 0.7423, 0.1277], ["S", "4e", 0.0889, 0.539, 0.1229], ["S", "4e", 0.0972, 0.1156, 0.8424], ["S", "4e", 0.2138, 0.2475, 0.0738], ["S", "4e", 0.2456, 0.6774, 0.3407], ["S", "4e", 0.2883, 0.5613, 0.5746], ["S", "4e", 0.4139, 0.1415, 0.2609], ["S", "4e", 0.4199, 0.6358, 0.0308], ["S", "4e", 0.4365, 0.6293, 0.7738]]}}, "measured": ["The calculation began from the structure of COD 7044187 (Wu et al., Dalton Trans., 2017, doi:10.1039/C7DT03125D)."], "notes_on_the_results": {"notes": ["Relaxed Na₆Si₃OS₈: space group P2_1/c, 72 atoms in the primitive cell, 21.67 Å³ per atom, 2.11 g/cm³", "Neighbours: Na1 and Na4 have 6 S at 2.79 to 3.30 Å [NaS₆ octahedron, uneven bonds, angles 65 to 103°]. Na2 has 6 S at 2.81 to 3.39 Å [1 more S at 3.92 Å]. Na3 has 1 O at 2.50 Å, 5 S at 2.79 to 3.31 Å and 2 Si at 3.26 Å. Na5 has 6 S at 2.74 to 2.94 Å [NaS₆ octahedron, angles 74 to 106°]. Na6 has 5 S at 2.82 to 2.93 Å [distorted NaS₅ square pyramid]. Si1 and Si2 have 1 O at 1.66 Å and 3 S at 2.09 to 2.21 Å [SiOS₃ tetrahedron, angles 104 to 117°]. Si3 has 4 S at 2.09 to 2.20 Å [SiS₄ tetrahedron, angles 104 to 119°]. O has 2 Si at 1.66 Å (152° apart) and 1 Na at 2.50 Å. S1, S2, S4 and S7 have 1 Si at 2.09 to 2.11 Å and 5 Na at 2.74 to 3.31 Å. S3 and S5 have 1 Si at 2.09 to 2.10 Å and 4 Na at 2.79 to 2.97 Å. S6 has 2 Si at 2.20 and 2.21 Å (105° apart) and 3 Na (1 at 2.81, 1 at 2.94 and 1 at 3.27 Å). S8 has 2 Si at 2.17 and 2.20 Å (105° apart) and 3 Na (1 at 2.87, 1 at 3.30 and 1 at 3.39 Å). The shortest Si–Si distance is 3.22 Å and Na–Na 3.51 Å.", "Formation energy: −1.256 eV per atom, from bcc Na (space group Im-3m), Si (space group Fd-3m), O₂ molecules and orthorhombic S₈ (space group Fddd).", "Magnetism: no moments survive from a start with parallel spins.", "Band gap (optB86b-vdW): 3.46 eV, indirect, from the zone-boundary point k = (0.5, 0, 0) to Γ. The least direct gap is 3.53 eV, at Γ. Here k is in the reciprocal axes of the conventional cell."]}, "run_times": {"this_calculation": ["The learned potential PET-MAD, first guess at the structure, which DFT may not use (72 atoms): 26 s on 4 vCPUs (AMD EPYC).", "VASP, optB86b-vdW single point, 2 runs (72 atoms): 6.0 min (4 k-points, spin-polarised, light settings) and 13 min (16 k-points) on 32 vCPUs (Intel Xeon).", "The learned potential PET-OMat, finite-difference Hessian to precondition DFT's relaxation (72 atoms): 30 s on 4 vCPUs (AMD EPYC).", "VASP, optB86b-vdW relaxation (72 atoms, 4 k-points, 3 steps): 13 min on 32 vCPUs (Intel Xeon).", "VASP, optB86b-vdW single point with band energies (72 atoms, 8 k-points, bands at 67 k-points): 46 min on 32 vCPUs (AMD EPYC).", "Together these used 41 vCPU-hours."]}}